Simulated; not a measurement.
{"formula": "K2LiBaBr5", "space_group": "Cmc2_1", "property": "relaxed structure and formation energy", "method": {"name": "r²SCAN+rVV10", "program": "dft"}, "notes": ["DFT took every step of the relaxation. No distortion of lower symmetry was looked for, except any that an order of spins or orbitals brings, so the crystal may be unstable against one.", "The hull is built from a list of measured and predicted phases of these elements, in the same method. Most of those were relaxed by a learned potential and then loosely by DFT, which in a few left the potential's cell as it was.", "A label such as K1 counts that element's sites, in the structure's order.", "The formation energy is relative to bcc K, bcc Li, bcc Ba and solid Br₂.", "Our list of phases has no other structure of this formula, so none was compared.", "The gap of a halide in r²SCAN+rVV10 is typically 25 to 35% too narrow, by our tests."], "caution": "Some of these results are doubtful; see the notes after them.", "values": {"formation_energy_eV_per_atom": -2.1, "energy_above_hull_meV_per_atom": 18, "cohesive_energy_eV_per_atom": 3.56, "band_gap_eV": 4.87, "gap_is_direct": false, "least_direct_gap_eV": 4.89, "density_g_per_cm3": 3.71, "volume_Å3_per_atom": 30.97, "magnetic_order": "none", "dimensions_of_bonding": 3, "is_polar": true, "nearest_neighbours_Å": {"Li–Br": 2.48, "K–Br": 3.2, "Ba–Br": 3.26}, "neighbours": {"K1": "8 Br at 3.31 to 3.71 Å", "K2": "6 Br (2 at 3.20 and 4 at 3.23 Å) [KBr₆ octahedron, angles 74 to 109°]", "Li": "5 Br (4 at 2.48 to 2.76 and 1 at 3.12 Å)", "Ba": "9 Br (8 at 3.26 to 3.45 and 1 at 3.92 Å)", "Br1": "2 Li at 2.48 Å (145° apart), 2 K at 3.23 and 3.71 Å and 2 Ba at 3.45 and 3.92 Å", "Br2": "1 Li at 3.12 Å, 3 K (2 at 3.23 and 1 at 3.53 Å) and 2 Ba at 3.33 Å", "Br3": "1 Li at 2.76 Å, 3 K (1 at 3.23 and 2 at 3.36 Å) and 2 Ba at 3.37 Å", "Br4": "4 K (2 at 3.20 and 2 at 3.31 Å) and 1 Ba at 3.26 Å", "Br5": "1 Li at 2.52 Å, 2 Ba at 3.35 Å and 2 K at 3.51 Å"}, "shortest_distances_of_other_pairs_Å": {"K–Li": 3.9, "K–K": 3.92}, "lowest_mixture_of_other_formulas": [{"formula": "KBr", "space_group": "Fm-3m", "share_of_atoms": 0.444, "formation_energy_eV_per_atom": -1.979, "structure_is_from": "the Materials Project"}, {"formula": "BaBr2", "space_group": "Pnma", "share_of_atoms": 0.333, "formation_energy_eV_per_atom": -2.556, "structure_is_from": "the Materials Project"}, {"formula": "LiBr", "space_group": "Fm-3m", "share_of_atoms": 0.222, "formation_energy_eV_per_atom": -1.736, "structure_is_from": "the Materials Project"}], "energy_above_that_mixture_meV_per_atom": 18}, "structure": {"cell": {"a": 4.734, "b": 18.61, "c": 12.656}, "sites": [["K", "4a", 0, 0.1512, 0], ["K", "4a", 0, 0.1894, 0.3044], ["Li", "4a", 0, 0.5, 0.3978], ["Ba", "4a", 0, 0.0972, 0.6325], ["Br", "4a", 0, -0.0182, 0.8455], ["Br", "4a", 0, 0.3401, 0.9724], ["Br", "4a", 0, 0.363, 0.3132], ["Br", "4a", 0, 0.2724, 0.6438], ["Br", "4a", 0, 0.527, 1.0931]], "relaxed_in": "r²SCAN+rVV10", "before_relaxation": {"source": "a calculated one from the Alexandria database", "space_group": "Cmc2_1", "cell": {"a": 4.667, "b": 19.76, "c": 14.25}, "sites": [["K", "4a", 0, 0.0942, 0], ["K", "4a", 0, 0.1154, 0.3279], ["Li", "4a", 0, 0.4532, 0.2538], ["Ba", "4a", 0, 0.1947, 0.6365], ["Br", "4a", 0, 0.0313, 0.6731], ["Br", "4a", 0, 0.293, 0.981], ["Br", "4a", 0, 0.3236, 0.2924], ["Br", "4a", 0, 0.3546, 0.6602], ["Br", "4a", 0, 0.492, 0.9099]]}}, "notes_on_the_results": {"notes": ["The crystal's relaxation moved far from the starting structure.", "Through its 5 Br, Li shares faces with 2 Ba, edges with 2 Ba, and corners with 2 Li (Li–Br–Li 145°). Through its 9 Br, Ba shares faces with 2 Li and 2 Ba, edges with 2 Li, and corners with 2 Ba. That count leaves out K.", "Started from a learned potential's guess instead, DFT relaxes the crystal into another form, which isn't clearly lower.", "No moments survive from a start with parallel spins.", "The band gap is indirect, from Γ to the zone-boundary point k = (0, 1, 0). The least direct gap lies at Γ. Here k is in the reciprocal axes of the conventional cell."], "on_the_method": {"known_error": "On compounds with a large volume per atom in our tests, it missed measured formation enthalpies by 0.06 eV per atom and volumes by 1.7% on average. Its competing phases and elements may have used any of our builds. Put on one zero, their energies agreed within 0.13 meV per atom in nine of ten, but about one magnetic run in fifty ended in another state."}}, "run_times": {"relaxation_and_ground_state": ["The learned potential PET-MAD, first guess at the structure, which DFT may not use (18 atoms): 13 s on 4 vCPUs (AMD EPYC).", "r²SCAN+rVV10 single point, 2 runs (18 atoms, 20 k-points, spin-polarised): 40 to 66 s each on 4 vCPUs (Intel Xeon).", "r²SCAN+rVV10 single point, 2 runs (18 atoms, 80 k-points): 16 to 18 s each on 16 vCPUs (Intel Xeon).", "r²SCAN+rVV10 relaxation, 4 runs (18 atoms): from 7 s (12 k-points, 2 steps) to 55 s (20 k-points, 22 steps) on 16 vCPUs, summing to 1.7 min.", "r²SCAN+rVV10 single point with band energies (18 atoms, 20 k-points, bands at 48 k-points): 45 s on 16 vCPUs (Intel Xeon).", "r²SCAN+rVV10 single point with band energies (18 atoms, 20 k-points, bands at 8 k-points): 37 s on 4 vCPUs (Intel Xeon).", "Together these used 59 vCPU-minutes."]}}